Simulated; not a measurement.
{"formula": "BaCu5Si2", "space_group": "Immm", "property": "relaxed structure and formation energy", "method": {"name": "r²SCAN", "program": "dft", "known_error": "On alloys and other crystals with few anions or none in our tests, it missed measured formation enthalpies by 0.05 eV per atom and volumes by 1.5% on average. Its competing phases and elements may have used any of our builds. Put on one zero, their energies agreed within 0.13 meV per atom in nine of ten, but about one magnetic run in fifty ended in another state."}, "notes": ["A learned potential took the relaxation's first steps, and DFT finished it. No distortion of lower symmetry was looked for, except any that an order of spins or orbitals brings, so the crystal may be unstable against one.", "The hull is built from a list of measured and predicted phases of these elements, in the same method. Most of those were relaxed by a learned potential and then loosely by DFT, which in a few left the potential's cell as it was.", "In our tests the cohesive energies of 22 transition metals missed by 0.4 eV per atom on average, and a compound carries its elements' errors in proportion.", "The states at the Fermi level are averaged over about 0.1 eV.", "A label such as Cu1 counts that element's sites, in the structure's order.", "The formation energy is relative to bcc Ba, fcc Cu and diamond Si.", "Our list of phases has no other structure of this formula, so none was compared."], "values": {"formation_energy_eV_per_atom": -0.137, "energy_above_hull_meV_per_atom": 89, "cohesive_energy_eV_per_atom": 3.99, "band_gap_eV": 0.0, "states_at_fermi_level_per_eV_per_atom": 0.29, "unenhanced_sommerfeld_coefficient_mJ_per_K2_per_mol_of_atoms": 0.69, "density_g_per_cm3": 6.13, "volume_Å3_per_atom": 17.3, "magnetic_order": "none", "dimensions_of_bonding": 3, "is_polar": false, "nearest_neighbours_Å": {"Cu–Si": 2.31, "Ba–Si": 3.39}, "neighbours": {"Ba": "4 Si at 3.39 Å, 14 Cu (2 at 3.40, 4 at 3.41 and 8 at 3.50 Å) and 2 Ba at 4.06 Å", "Cu1": "2 Si at 2.31 Å (180° apart), 8 Cu at 2.99 Å and 2 Ba at 3.40 Å", "Cu2": "3 Si (1 at 2.36 and 2 at 2.41 Å), 5 Cu (1 at 2.43, 2 at 2.62 and 2 at 2.99 Å) and 3 Ba (1 at 3.41 and 2 at 3.50 Å)", "Si": "7 Cu (1 at 2.31, 2 at 2.36 and 4 at 2.41 Å) and 2 Ba at 3.39 Å"}, "shortest_distances_of_other_pairs_Å": {"Si–Si": 3.98}, "lowest_mixture_of_other_formulas": [{"formula": "BaCu9Si4", "space_group": "I4/mcm", "share_of_atoms": 0.35, "formation_energy_eV_per_atom": -0.218, "structure_is_from": "the Materials Project"}, {"formula": "Cu", "share_of_atoms": 0.35}, {"formula": "Ba2CuSi3", "space_group": "Fddd", "share_of_atoms": 0.3, "formation_energy_eV_per_atom": -0.499, "structure_is_by_analogy": true}], "energy_above_that_mixture_meV_per_atom": 89}, "structure": {"cell": {"a": 4.055, "b": 6.799, "c": 10.04}, "sites": [["Ba", "2a", 0, 0, 0], ["Cu", "2d", 0.5, 0, 0.5], ["Cu", "8l", 0, 0.1784, 0.3171], ["Si", "4j", 0.5, 0, 0.2701]], "relaxed_in": "r²SCAN", "before_relaxation": {"source": "a calculated one from the Alexandria database", "space_group": "Immm", "cell": {"a": 4.051, "b": 6.872, "c": 10.028}, "sites": [["Ba", "2a", 0, 0, 0], ["Cu", "2d", 0.5, 0, 0.5], ["Cu", "8l", 0, 0.1789, 0.3232], ["Si", "4j", 0.5, 0, 0.2665]]}}, "notes_on_the_results": {"notes": ["No lower state came from starting with parallel spins."]}, "run_times": {"relaxation_and_ground_state": ["The learned potential PET-MAD, first guess at the structure, which DFT may not use (8 atoms): 17 s on 4 vCPUs (AMD EPYC).", "r²SCAN single point, 5 runs (8 atoms): from 9 s (288 k-points, light settings) to 17 s (640 k-points) on 4 vCPUs (AMD EPYC), summing to 68 s.", "r²SCAN relaxation (8 atoms, 288 k-points, 6 steps): 14 s on 16 vCPUs (AMD EPYC).", "r²SCAN single point with band energies (8 atoms, 320 k-points, bands at 268 k-points): 13 s on 16 vCPUs (AMD EPYC).", "Together these used 13 vCPU-minutes."]}}